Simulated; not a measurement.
{"formula": "Ag2BeSnSe4", "space_group": "I-4", "property": "point defect", "of": {"defect": "Sb on Sn's site"}, "method": {"name": "r²SCAN+rVV10 supercell at one k-point, searched from several starting structures in PBEsol, corrected for its size, and set against HSE06's band edges", "program": "VASP 6.6.1, with our DFT code for the band edges and the permittivity, and pydefect 0.10.1 for the correction", "known_error": "Twenty donors' levels were 0.15 eV from measured ones on average, but the seven deeper than 0.1 eV were 0.4 off and the worst 1.4; formation energies were 0.5 eV off for Schottky and Frenkel pairs, nearly all in halides, and a like calculation of neutral oxygen vacancies was 0.8 eV off."}, "notes": ["Charges from +1 to −1 were calculated, in a supercell of 48 atoms whose images lie 10.9 Å apart. There, at one mean-value k-point, away from Γ, VASP relaxed eight defect structures with PBEsol, and then, with r²SCAN+rVV10, the best at each charge that the defect held. A relaxation stops, often at its first step in the second functional, once it is predicted to gain under 4 meV more in the first or 8 meV in the second, and that gain is counted. One that runs out of steps may have up to 50 meV left. The size correction (after Kumagai and Oba) uses a static permittivity of 10.9 to 11.1 by axis.", "The remaining notes are on the crystal's structure and ground state.", "r²SCAN+rVV10 puts Cu's and Ag's filled d levels too high, so such a compound's gap is typically 0.6 to 1.1 eV too narrow, and can close."], "caution": "Some of these results are doubtful; see the notes after them.", "values": {"host_band_gap_eV": 1.43, "stable_charges": [1, 0, -1], "transition_levels": [{"charges": "+1/0", "above_valence_band_eV": 0.82, "below_conduction_band_eV": 0.61}, {"charges": "0/-1", "above_valence_band_eV": 1.26, "below_conduction_band_eV": 0.18}], "formation_energy_with_fermi_level_at_valence_band_top_eV": {"+1": 0.04, "0": 0.85, "-1": 2.11}, "formation_energy_with_fermi_level_in_mid_gap_eV": 0.75, "growth_for_these_energies": {"favours_the_defect": "most", "chemical_potentials_from_elements_at_0_K_eV": {"Sb": -0.66, "Sn": -1.24}, "in_equilibrium_with": ["the phases into which the crystal would decompose, in its place", "solid BeSe from the Materials Project", "solid Ag₈SnSe₆ from the Materials Project", "solid AgSe₂ (structure by analogy)", "solid AgSbSe₂ (structure by analogy)"]}, "unpaired_electrons": {"+1": 0, "0": 1, "-1": 0}, "capture_of_a_carrier": {"charge_before": 0, "captures": "hole", "zero_phonon_line_eV": 0.82, "relaxation_energy_eV": 0.22, "mean_phonon_energy_meV": 25, "huang_rhys_factor": 8.9, "classical_barrier_to_nonradiative_capture_eV": 0.39, "emission_peak_if_radiative_eV": 0.59, "emission_width_at_300_K_eV": 0.26}}, "structure": {"cell": {"a": 5.965, "c": 10.844}, "sites": [["Ag", "2a", 0, 0, 0], ["Ag", "2c", 0, 0.5, 0.25], ["Be", "2b", 0, 0, 0.5], ["Sn", "2d", 0, 0.5, 0.75], ["Se", "8g", 0.2159, 0.227, 0.6127]], "relaxed_in": "r²SCAN+rVV10", "starting_structure": "a calculated one from the Alexandria database"}, "ground_state": {"method": "r²SCAN+rVV10", "program": "our DFT code", "energy_above_hull_meV_per_atom": 15, "magnetic_order": "none"}, "notes_on_the_results": {"notes": ["Aligned by the mean electrostatic potential, HSE06's valence-band top lies 0.36 eV below r²SCAN+rVV10's, and its conduction-band bottom 0.22 eV above r²SCAN+rVV10's, whose gap is 0.85 eV with the supercell's settings. These values leave out spin–orbit coupling, which narrows the ground state's gap by 0.04 eV. Unless it is said below, a deep level stays put while those edges move, so its depth changes by that edge's shift.", "At a charge of +1, it has 4 Se at 2.57 Å, where Sn had 4 Se at 2.56 Å. At a charge of 0, with one unpaired electron and 77% of the atoms' spin on four Se and one Sb, it has 4 Se at 2.65 Å, where Sn had 4 Se at 2.56 Å. At a charge of −1, it has 4 Se at 2.74 to 2.78 Å, where Sn had 4 Se at 2.56 Å.", "These energies put the crystal 15 meV per atom above its competing phases of other formulas, which is within the functional's error, so it is taken as level with them, which narrows the chemical potentials' range or fixes them.", "At a charge of 0 the defect can capture a hole from the valence-band top, which frees 0.82 eV. The atoms then move, by 3.4 amu^½ Å in mass-weighted distance, and give 0.22 eV to phonons, so the emission peaks at 0.59 eV. Of that relaxation, 0.04 eV is the correction for the cell's size, mostly for the ions' polarisation beyond it. The motion and its forces are only those within the cell. By the forces that set off that motion, the phonons' mean energy is 25 meV, and so the Huang–Rhys factor is 8.9. That makes the band 0.18 eV wide at half its height in the cold, and 0.26 eV at 300 K. The two states' parabolas cross 0.39 eV up, which is the classical barrier to capture without light. Any error in HSE06's gap passes into these energies. Stiff modes rule the phonons' mean energy, so the Huang–Rhys factor is a lower bound. In our tests in GaN, this method's emission peaks were 0.15 to 0.9 eV too low.", "These further numbers aren't settled. At a charge of 0 the search for a trapped electron found one that is bound by 0.47 eV, but only 16% of it lies on its leading atom. The distortion that traps the electron costs 0.15 eV, so that its light would peak at 0.81 eV.", "The level (0/−1) lies inside r²SCAN's own conduction band, and would leave the gap if it moved with that edge to HSE06's. Only the nearest neighbours are listed, so longer bonds may be left out."]}, "run_times": {"this_property": ["Our DFT code, r²SCAN single point, 2 runs (8 atoms): 10 s (4×4×4 k-mesh) and 19 s (200 k-points) on 4 vCPUs (AMD EPYC).", "Our DFT code, r²SCAN single point with band energies, 3 runs (8 atoms): from 12 s (5×5×5 k-mesh, bands at 4 k-points) to 32 s (128 k-points, bands at 97 k-points) on 4 vCPUs (AMD EPYC), summing to 59 s.", "Our DFT code, HSE06 single point with band energies (8 atoms, 75 k-points, bands at 2 k-points): 68 s on 16 vCPUs (AMD EPYC).", "Our DFT code, r²SCAN DFPT Γ-point phonons, permittivity and Born charges with their ground state (8 atoms, 128 k-points, 9×9×9 k-mesh for the density and further k-points of its own for the field's response): 1.9 min on 16 vCPUs (AMD EPYC).", "pydefect, finite-size charge corrections, 13 runs: 2 to 3 s each on 4 vCPUs (AMD EPYC), summing to 30 s.", "Its runs, timed or not, include those on the perfect crystal, and any on an element, but not those behind its hull of competing phases."]}}